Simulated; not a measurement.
{"reaction": "TeH(tBu) → TeH2 + Me2C=CH2", "what": "β-Hydride elimination from tBu in (tert-butyl)hydridotellurium, in the gas", "ligands": {"tBu": "tert-butyl"}, "about": "Each species is calculated as one uncharged molecule in vacuum, in its lowest form found, whatever its form in a real solid, liquid or vapour. Molecules are chosen to fill series, and some have never been made.", "series": ["β-Hydride elimination from tBu in MH(tBu), in the gas", "β-Hydride elimination from X in TeHX, in the gas"], "method": {"program": "The DFT code, in Gaussian basis sets, with all electrons and scalar relativity (X2C).", "structures": "Shapes, conformers and spins were searched with the learned potential OrbMol-v2. The lowest few of each spin were then relaxed in PBE0-D3(BJ), which also gave the harmonic vibrations. That used x2c-TZVPPall on C and H, and the energies' basis on other atoms.", "energies": "Single points on those structures, each with a search for lower electronic states, in x2c-TZVPPall (quadruple zeta from K on) with added diffuse functions, and with no counterpoise correction. Open shells are unrestricted, and so is a singlet where that lowers it. Each species has the spin that is lowest in ωB97M-V, which is the main method. ωB97M(2) is a double hybrid.", "CCSD(T)": "On restricted Hartree–Fock orbitals, in x2c-TZVPPall, plus MP2's change on going to x2c-QZVPPall with added diffuse functions. Hf to Hg instead have cc-pwCVTZ-PP and cc-pwCVQZ-PP, with core potentials. The valence is correlated, with any shells just under it, and the rest is frozen. It isn't extrapolated to a complete basis.", "thermal_terms": "An ideal gas at 1 bar, of rigid rotors with PBE0-D3(BJ)'s unscaled harmonic vibrations. The entropy of modes under about 100 cm⁻¹ is damped by Grimme's formula. Only one conformer counts, so entropies and free energies of floppy molecules are rough. All the methods share these terms, and the spin–orbit shift.", "charges_and_bond_orders": "Intrinsic charges and spin populations come from the DFT code's own form of intrinsic atomic orbitals, and bond orders are Wiberg–Mayer indices in similar orbitals.", "spin_orbit_coupling": "Its shift is that of self-consistent two-component PBE0, in a triple-zeta basis with spin–orbit core potentials on heavy atoms. A light degenerate radical has its first-order lowering instead, and a free F, Cl or Br atom has its hydride's shift plus that lowering (an atom's from the DFT code's built-in PBE atom)."}, "check_against_measurements": "This kind of step is unchecked, as the check had no such case. On 16 measured enthalpies of reductive elimination (of H2, CH4, SiH4 or a halogen, mostly from groups 13 and 14), ωB97M-V is off by a mean of 11 kJ/mol (3.7%), and passes the marks that were set beforehand.", "check_of_the_search": "Of 139 random reactions that were searched again, with 2.5 times the effort and other random starts, 0 of 263 species and 2 of 32 saddles came out over 4 kJ/mol lower. The largest fall in a barrier was 41 kJ/mol (13%). The reaction enthalpies moved by a mean of 0.1 kJ/mol (0.04%). That leaves out 1 whose repeat hadn't ended.", "doubts": ["Some of these results are doubtful; see the notes after them."], "products_less_reactants": {"enthalpy_at_298_K_kJ_per_mol": {"ωB97M-V": 77.3, "PBE0-D3(BJ)": 86.8, "r²SCAN-D4": 79.0, "ωB97M(2)": 83.3, "CCSD(T)": 82.5}, "agreement": "The 5 values agree on its sign. They span 9 kJ/mol, or 12% of ωB97M-V's.", "its_parts_kJ_per_mol": {"ωB97M-V electronic energy": 94.4, "spin–orbit shift": 0.3, "PBE0-D3(BJ) zero-point energy": -21.1, "heating to 298 K": 3.8}, "PBE0-D3(BJ)_entropy_at_298_K_J_per_mol_K": 157, "ωB97M-V_Gibbs_energy_at_1_bar_kJ_per_mol": {"298 K": 30, "500 K": -1, "700 K": -32}, "D3(BJ)_dispersion's_part_of_PBE0's_value_kJ_per_mol": 14.3}, "barrier": {"path": "One step, in the reactant's spin, in which a hydrogen moves from the ligand's β carbon to the centre, through a four-membered ring. No other mechanism was searched, and one may be faster.", "search": "It's the lowest found in 16 tries with the learned potential OrbMol-v2, refined in PBE0-D3(BJ). It was followed downhill to both sides in PBE0-D3(BJ) too.", "check_against_measurements": "This reaction counts as unchecked, as the check had too few cases like it. A check on 9 measured activation energies (of β-hydride elimination from alkyls of B, Al and Ga, and of the decay of SiH4, Si2H6 and GeH4) missed its marks, as only 5 gave a saddle in PBE0. With ωB97M-V added for such saddles, 9 of the same cases give one, and ωB97M-V is off by a mean of 10 kJ/mol (6.3%), and most on Si2H6, whose saddle lies under its products. Its changes between like molecules are 83% off, and too few are clear for a verdict.", "from_the_separate_reactants_to_the_saddle_without_tunnelling": {"enthalpy_at_298_K_kJ_per_mol": {"ωB97M-V": 204.5, "PBE0-D3(BJ)": 178.4, "r²SCAN-D4": 156.4, "ωB97M(2)": 220.3, "CCSD(T)": 192.0}, "agreement": "The 5 values agree on its sign. They span 64 kJ/mol, or 31% of ωB97M-V's.", "its_parts_kJ_per_mol": {"ωB97M-V electronic energy": 225.7, "spin–orbit shift": -7.8, "PBE0-D3(BJ) zero-point energy": -16.9, "heating to 298 K": 3.6}, "PBE0-D3(BJ)_entropy_at_298_K_J_per_mol_K": 36, "ωB97M-V_Gibbs_energy_at_1_bar_kJ_per_mol": {"298 K": 194, "500 K": 189, "700 K": 186}, "D3(BJ)_dispersion's_part_of_PBE0's_value_kJ_per_mol": 4.6}, "saddle_in_PBE0-D3(BJ)": {"imaginary_wavenumber_cm⁻¹": 194, "breaking": [{"bond": "C–H", "length_Å": 1.147, "order": 0.77}, {"bond": "Te–C", "length_Å": 3.546, "order": 0.27}], "forming": [{"bond": "Te–H", "length_Å": 2.329, "order": 0.16}], "moving_hydrogen's_intrinsic_charge_e": 0.16, "centre's_intrinsic_charge_e": -0.25, "atoms_Å": "Te 0.000 0.000 0.000; H 0.165 -1.467 0.763; C 0.584 3.862 -1.220; C -0.088 2.867 -2.085; C -1.544 2.974 -2.328; C 0.677 1.820 -2.721; H 1.534 3.486 -0.836; H 0.804 4.776 -1.792; H -0.046 4.163 -0.381; H -1.976 2.010 -2.605; H -2.076 3.366 -1.460; H -1.741 3.666 -3.160; H 0.230 1.448 -3.644; H 1.730 2.065 -2.859; H 0.692 0.903 -2.033"}}, "rates": {"method": "Transition-state theory for this one path, with no tunnelling or recrossing. It's capped where the step or its reverse would outrun the collisions of hard spheres 5 Å across. It's the forward rate alone, in the high-pressure limit, so a small molecule at a reactor's pressure can be far slower, and a surface far faster. The rates aren't checked against measurements, and an error of 10 kJ/mol changes one 8-fold at 300 °C. The methods share their entropies, whose error can be tenfold too, and isn't in the spread.", "200 °C": {"log10_of_the_rate_per_s": {"ωB97M-V": -8.0, "PBE0-D3(BJ)": -5.1, "r²SCAN-D4": -2.7, "ωB97M(2)": -9.7, "CCSD(T)": -6.6}, "spread_across_methods_in_powers_of_ten": 7.1, "in_ωB97M-V": {"set_by": "the saddle", "ΔH_kJ_per_mol": 205, "log10_of_the_prefactor_of_exp(−ΔH/RT)_per_s": 14.6}}, "300 °C": {"log10_of_the_rate_per_s": {"ωB97M-V": -4.1, "PBE0-D3(BJ)": -1.7, "r²SCAN-D4": 0.3, "ωB97M(2)": -5.5, "CCSD(T)": -2.9}, "spread_across_methods_in_powers_of_ten": 5.8, "in_ωB97M-V": {"set_by": "the saddle", "ΔH_kJ_per_mol": 204, "log10_of_the_prefactor_of_exp(−ΔH/RT)_per_s": 14.5}}, "400 °C": {"log10_of_the_rate_per_s": {"ωB97M-V": -1.3, "PBE0-D3(BJ)": 0.7, "r²SCAN-D4": 2.4, "ωB97M(2)": -2.6, "CCSD(T)": -0.4}, "spread_across_methods_in_powers_of_ten": 5.0, "in_ωB97M-V": {"set_by": "the saddle", "ΔH_kJ_per_mol": 204, "log10_of_the_prefactor_of_exp(−ΔH/RT)_per_s": 14.5}}}, "species": [{"species": "TeH(tBu)", "name": "(tert-butyl)hydridotellurium", "formula": "C4H10Te", "spin": "singlet", "starts_relaxed": {"by the learned potential": 24, "by DFT, until clearly higher": 1}, "in_PBE0-D3(BJ)": {"bonds_to_the_centre": [{"ligand": "H", "count": 1, "distances_Å": {"Te–H": 1.66}, "bond_order": 0.99, "relaxed_force_constant_N_per_m": 270, "ligand's_intrinsic_charge_e": -0.03}, {"ligand": "tBu", "count": 1, "distances_Å": {"Te–C": 2.189}, "bond_order": 0.92, "relaxed_force_constant_N_per_m": 172, "ligand's_intrinsic_charge_e": -0.06}], "angles_degrees": {"C–Te–H": [94]}, "centre's_charge_e": {"intrinsic": 0.09, "Bader": 0.35}, "dipole_moment_D": 1.63, "highest_filled_level_eV": -6.0, "orbital_gap_eV": 5.25, "zero_point_energy_kJ_per_mol": 335.6, "entropy_at_298_K_J_per_mol_K": 361, "strongest_harmonic_infrared_bands_[cm⁻¹,km/mol]": [[1179, 72], [2142, 49], [3022, 67], [3031, 47], [3104, 49]], "atoms_Å": "Te 0.000 0.000 0.000; H -0.914 0.708 1.191; C 0.304 2.934 -0.775; C -0.271 1.670 -1.389; C -1.749 1.840 -1.693; C 0.495 1.284 -2.644; H 1.364 2.822 -0.544; H 0.193 3.763 -1.483; H -0.217 3.208 0.144; H -2.176 0.937 -2.130; H -2.319 2.087 -0.796; H -1.878 2.661 -2.409; H 0.399 2.087 -3.383; H 1.559 1.145 -2.443; H 0.104 0.370 -3.094"}}, {"species": "TeH2", "name": "tellurium dihydride", "formula": "H2Te", "spin": "singlet", "starts_relaxed": {"by the learned potential": 8, "by DFT, until clearly higher": 3}, "in_PBE0-D3(BJ)": {"bonds_to_the_centre": [{"ligand": "H", "count": 2, "distances_Å": {"Te–H": 1.656}, "bond_order": 1.0, "relaxed_force_constant_N_per_m": 276, "ligand's_intrinsic_charge_e": -0.01}], "angles_degrees": {"H–Te–H": [90]}, "centre's_charge_e": {"intrinsic": 0.01, "Bader": 0.42}, "dipole_moment_D": 0.21, "highest_filled_level_eV": -6.61, "orbital_gap_eV": 5.82, "zero_point_energy_kJ_per_mol": 31.2, "entropy_at_298_K_J_per_mol_K": 228, "strongest_harmonic_infrared_bands_[cm⁻¹,km/mol]": [[885, 11], [2166, 65]], "atoms_Å": "Te 0.000 0.000 0.000; H -1.625 -0.121 -0.298; H 0.257 -1.462 -0.734"}}, {"species": "Me2C=CH2", "name": "isobutene", "formula": "C4H8", "smiles": "C=C(C)C", "spin": "singlet"}], "notes_on_the_results": {"doubts": ["In ωB97M-V, the saddle is a mixture of spins (⟨S²⟩ is 0.74, against 0.00 for a pure singlet), and its energy isn't corrected for that.", "CCSD(T) is unsure for the saddle, whose T1 diagnostic is 0.058."]}, "run_times": ["search over shapes, conformers and spins, with the learned potential OrbMol-v2, 3 runs (3 to 15 atoms): 14 to 36 s each on 4 vCPUs (AMD EPYC, Intel Xeon).", "PBE0-D3(BJ) relaxations and vibrations, in the DFT code (15 atoms): 111 s on 8 vCPUs (AMD EPYC).", "single points in four functionals, with PBE0's charges and bond orders, in the DFT code, 2 runs (15 atoms): 85 to 279 s each on 8 vCPUs (AMD EPYC).", "PBE0-D3(BJ) relaxations and vibrations, in the DFT code, 2 runs (3 to 12 atoms): 16 to 26 s each on 4 vCPUs (AMD EPYC).", "single points in four functionals, with PBE0's charges and bond orders, in the DFT code, 2 runs (3 to 12 atoms): 13 to 53 s each on 4 vCPUs (AMD EPYC).", "PBE0 single points without and with spin–orbit coupling, in the DFT code, 4 runs (3 to 15 atoms): 3 to 123 s each on 4 vCPUs (AMD EPYC).", "CCSD(T) in a triple-zeta basis, and MP2 in a quadruple-zeta one, in the DFT code, 2 runs (15 atoms): 108 to 153 s each on 16 vCPUs (Intel Xeon).", "CCSD(T) in a triple-zeta basis, and MP2 in a quadruple-zeta one, in the DFT code (3 atoms): 4 s on 4 vCPUs (AMD EPYC).", "CCSD(T) in a triple-zeta basis, and MP2 in a quadruple-zeta one, in the DFT code (12 atoms): 16 s on 8 vCPUs (AMD EPYC).", "search for the saddle point, with the learned potential OrbMol-v2 (15 atoms): 185 s on 4 vCPUs (AMD EPYC).", "PBE0-D3(BJ) saddle search and vibrations, in the DFT code (15 atoms): 580 s on 8 vCPUs (AMD EPYC)."]}